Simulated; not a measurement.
{"formula": "AgTaS3", "space_group": "Cmcm", "property": "vacancy", "of": {"defect": "Ag vacancy", "charge": 0}, "method": {"name": "r²SCAN supercell, relaxed in a fixed cell", "program": "dft", "known_error": "In 25 pure metals the vacancy's energy was 0.3 eV from the measured one on average and up to 1.1 eV off; no alloy or metallic compound was checked, and of magnetic compounds only two oxides, whose O vacancies were 0.3 and 0.9 eV too high."}, "notes": ["It is in a supercell of 60 atoms that repeats every 10.2 Å.", "In the compound the chemical potential of Ag is at most its element's, and wherever it is lower, the vacancy costs less by as much.", "The values leave out spin–orbit coupling.", "The remaining notes are on the crystal's structure and ground state.", "A real form can lie above another if it is made at high pressure or temperature. DFT can also misrank two forms, as r²SCAN puts rutile above anatase, and hcp Co above bcc.", "r²SCAN puts Cu's and Ag's filled d levels too high, so such a compound's gap is typically 0.6 to 1.1 eV too narrow, and can close."], "caution": "Some of these results are doubtful; see the notes after them.", "structure": {"cell": {"a": 3.387, "b": 14.139, "c": 7.781}, "sites": [["Ag", "4a", 0, 0, 0], ["Ta", "4c", 0, 0.2627, 0.25], ["S", "4c", 0, 0.8962, 0.25], ["S", "8f", 0, 0.3266, 0.5707]], "relaxed_in": "r²SCAN", "starting_structure": "a measured one from the Crystallography Open Database"}, "values": {"formation_energy_with_its_atom_put_in_its_element_eV": 0.61, "the_same_with_no_atom_moved_eV": 0.68, "element_as": "fcc Ag (space group Fm-3m)", "change_of_net_moment_muB": 0.0}, "ground_state": {"method": "r²SCAN", "program": "dft", "energy_above_hull_meV_per_atom": 11, "magnetic_order": "none"}, "notes_on_the_results": {"notes": ["Relaxing moves the nearest atoms: 2 S by 0.03 Å inwards.", "The defect shifts the Fermi level of so small a cell, so the energy can lie 0.5 eV above a lone defect's.", "A learned potential (PET-OMat) gave DFT its first guess, and found no other low minimum by pushing the atoms around this vacancy.", "The remaining notes are on the crystal's structure and ground state.", "The crystal lies 11 meV per atom above another structure of this formula, one from our own calculations in space group P-1."]}, "run_times": {"this_property": ["The learned potential PET-OMat, relaxations of a supercell with a vacancy (59 atoms, 1 defect position): 46 s on 16 vCPUs (AMD EPYC).", "r²SCAN relaxation in a fixed cell, 2 runs (3×3×3 k-mesh, 4 steps): 35 s (59 atoms) and 48 s (60 atoms) on 16 vCPUs (Intel Xeon).", "r²SCAN single point, 5 runs: from 34 s (59 atoms, 3×3×3 k-mesh) to 1.8 min (59 atoms, 144 k-points) on 16 vCPUs (Intel Xeon), summing to 5.1 min.", "r²SCAN single point (10 atoms, 162 k-points): 15 s on 4 vCPUs (Intel Xeon).", "Together these used 1.9 vCPU-hours.", "Its runs, timed or not, include those on the perfect crystal, but not any shared ones behind its element's energy."]}}